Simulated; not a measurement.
{"formula": "C7H13ClOPdS", "space_group": "P-1", "property": "spin–orbit splittings at the band edges", "method": {"name": "r²SCAN with spin–orbit coupling", "program": "dft", "known_error": "In our tests on 11 semiconductors with no atom heavier than tellurium, r²SCAN's split-off energies were typically 5% under the measured ones (in Carrier and Wei, arXiv:cond-mat/0403409), while its gaps are usually too narrow, and its spin splittings have had only one test against measurement (Sakano et al., arXiv:1205.3005)."}, "notes": ["The bands, and so the gap, were made self-consistent with spin–orbit coupling, with no atom moved.", "The crystal has an inversion, which with time reversal keeps every level twofold, so no band's spins are split.", "Coordinates of k are in the reciprocal axes of the conventional cell.", "The remaining notes are on the crystal's structure and ground state.", "In a crystal of molecules, the gap in r²SCAN+rVV10 was typically 35 to 45% narrower than by G₀W₀ in our tests."], "values": {"r²SCAN_gap_without_the_coupling_eV": 2.19, "r²SCAN_gap_with_the_coupling_eV": 2.17, "valence_top_at": "zone-boundary point k = (0, 0, 0.5)", "conduction_bottom_at": "zone-boundary point k = (0, 0.5, 0)", "valence_spin_splitting_meV": 0, "valence_spin_splitting_coefficient_α_eV_Å": 0, "conduction_spin_splitting_meV": 0, "conduction_spin_splitting_coefficient_α_eV_Å": 0}, "structure": {"cell": {"a": 4.901, "b": 8.87, "c": 11.18, "alpha": 69.5, "beta": 90.49, "gamma": 81.31}, "sites": [["Pd", "2i", 0.2582, 0.489, 0.117], ["H", "2i", 0.0084, 0.4732, 0.6524], ["H", "2i", 0.0966, 0.8301, 0.3967], ["H", "2i", 0.1206, -0.0066, 0.8157], ["H", "2i", 0.1371, 0.1268, 0.426], ["H", "2i", 0.1997, 0.1655, 0.8469], ["H", "2i", 0.2304, 0.8773, 0.0497], ["H", "2i", 0.1928, 0.1285, 0.2678], ["H", "2i", 0.2244, 0.2342, 0.6124], ["H", "2i", 0.2485, 0.5467, 0.4527], ["H", "2i", 0.2344, 0.6284, 0.781], ["H", "2i", 0.371, 0.9208, 0.1787], ["H", "2i", 0.3866, 0.7657, 0.8394], ["H", "2i", 0.4172, -0.0056, 0.3998], ["C", "2i", 0.0244, 0.2244, 0.6547], ["C", "2i", 0.0524, 0.1232, 0.7973], ["C", "2i", 0.1286, 0.6062, 0.3615], ["C", "2i", 0.2313, 0.8508, 0.1525], ["C", "2i", 0.2928, 0.1164, 0.3589], ["C", "2i", 0.4142, 0.6864, 0.7834], ["C", "2i", 0.4804, 0.2412, 0.343], ["O", "2i", 0.458, 0.7203, 0.5656], ["S", "2i", 0.3774, 0.6352, 0.2352], ["Cl", "2i", 0.1398, 0.315, 0.0106]], "relaxed_in": "r²SCAN+rVV10", "starting_structure": "a measured one from the Crystallography Open Database"}, "ground_state": {"method": "r²SCAN+rVV10", "program": "dft", "energy_above_hull_meV_per_atom": 133, "magnetic_order": "none"}, "notes_on_the_results": {"notes": ["Without the coupling, neither edge is a threefold level that lies clear of the other bands, so no split-off energy is given.", "The remaining notes are on the crystal's structure and ground state.", "Its volume ends 5% smaller than in the measured structure from which it began. The calculation leaves out thermal and zero-point expansion."]}, "run_times": {"this_property": ["r²SCAN single point, 2 runs (48 atoms): 8 s (24 k-points) and 16 s (96 k-points) on 16 vCPUs (AMD EPYC).", "r²SCAN single point with band energies, 3 runs (48 atoms, 24 k-points): from 13 s (bands at 39 k-points) to 18 s (bands at 114 k-points) on 16 vCPUs, summing to 46 s.", "r²SCAN+SOC single point with band energies (48 atoms, 24 k-points, with a search for the band edges over many further k-points): 21 s on 16 vCPUs (AMD EPYC).", "Together these used 24 vCPU-minutes."]}}